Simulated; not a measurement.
{"formula": "SrSeO4", "space_group": "P2_1/c", "property": "relaxed structure and ground state", "method": {"name": "PBEsol", "program": "VASP 6.6.1", "in_general": "The crystal is relaxed with density functional theory in VASP, a plane-wave PAW code, using PBEsol, a GGA functional, with spin. DFT starts from a learned potential's guess (PET-MAD or PET-OMat) where that lies near the starting structure, and from the starting structure too where the guess goes far. A few collinear magnetic orders are tried wherever a moment survives, and the relaxation keeps the starting symmetry unless such an order lowers it. All this is at 0 K, for perfectly ordered crystals, without zero-point energy, spin–orbit coupling, a Hubbard U or long-range dispersion forces. VASP gives the energies, forces and stresses, and our own optimiser moves the atoms and the cell, with the stress corrected for the finite cutoff."}, "structure": {"cell": {"a": 6.851, "b": 7.352, "c": 8.631, "beta": 126.76}, "sites": [["Sr", "4e", 0.182, 0.156, 0.2807], ["Se", "4e", 0.3068, 0.6644, 0.1929], ["O", "4e", 0.1121, 0.6614, 0.6123], ["O", "4e", 0.1866, 0.5032, 0.2465], ["O", "4e", 0.3314, 0.6087, 0.0186], ["O", "4e", 0.4101, 0.2152, 0.1232]], "relaxed_in": "PBEsol", "starting_structure": "a measured one from the Crystallography Open Database", "before_relaxation": {"space_group": "P2_1/c", "cell": {"a": 6.874, "b": 7.34, "c": 8.656, "beta": 127.08}, "sites": [["Sr", "4e", 0.1779, 0.1577, 0.2792], ["Se", "4e", 0.3078, 0.6651, 0.1936], ["O", "4e", 0.1158, 0.6625, 0.6154], ["O", "4e", 0.1932, 0.5052, 0.2484], ["O", "4e", 0.3257, 0.6094, 0.0192], ["O", "4e", 0.412, 0.2167, 0.1248]]}}, "values": {"volume_Å3_per_atom": 14.51, "density_g_per_cm3": 4.4, "formation_energy_eV_per_atom": -1.757, "band_gap_eV": 3.7, "least_direct_gap_eV": 3.71, "magnetic_order": "none"}, "measured": ["Measured at an unlisted temperature: a = 6.874 Å, b = 7.340 Å, c = 8.656 Å and β = 127.08° (Effenberger and Pertlik, Zeitschrift für Kristallographie, 1986; COD 9014342). The relaxed volume is the same. In the measured cell, the relaxed fractional coordinates put every atom within 0.05 Å of its measured place."], "notes_on_the_results": {"notes": ["Relaxed SrSeO₄: space group P2_1/c, 24 atoms in the primitive cell, 14.51 Å³ per atom, 4.40 g/cm³", "Neighbours: Sr has 9 O at 2.56 to 2.99 Å [1 more O at 3.34 Å]. Se has 4 O (1 at 1.65, 2 at 1.66 and 1 at 1.67 Å) [SeO₄ tetrahedron, angles 103 to 114°]. O1 has 1 Se at 1.67 Å and 3 Sr (1 at 2.64, 1 at 2.72 and 1 at 2.99 Å). O2 has 1 Se at 1.66 Å and 2 Sr at 2.57 and 2.64 Å. O3 has 1 Se at 1.66 Å and 2 Sr at 2.56 and 2.71 Å. O4 has 1 Se at 1.65 Å and 2 Sr at 2.56 and 2.65 Å.", "Formation energy: −1.757 eV per atom, from fcc Sr (space group Fm-3m), trigonal Se (space group P3_121) and O₂ molecules.", "Magnetism: no moments survive from a start with parallel spins.", "Band gap (PBEsol): 3.70 eV, indirect, from the zone-boundary point k = (0.5, 0, 0) to Γ. The least direct gap is 3.71 eV, at Γ. Here k is in the reciprocal axes of the conventional cell."]}, "run_times": {"this_calculation": ["The learned potential PET-MAD, first guess at the structure, which DFT may not use (24 atoms): 9 s on 4 vCPUs (Intel Xeon).", "VASP, PBEsol single point, 2 runs (24 atoms): 68 s (16 k-points, spin-polarised, light settings) and 2.3 min (60 k-points) on 32 vCPUs (AMD EPYC).", "The learned potential PET-OMat, finite-difference Hessian to precondition DFT's relaxation (24 atoms): 12 s on 4 vCPUs (AMD EPYC).", "VASP, PBEsol relaxation (24 atoms, 16 k-points, 6 steps): 3.2 min on 32 vCPUs (AMD EPYC).", "VASP, PBEsol single point with band energies (24 atoms, 36 k-points, bands at 110 k-points): 4.9 min on 32 vCPUs (AMD EPYC).", "Together these used 6.2 vCPU-hours."]}}